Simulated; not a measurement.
{"formula": "Mg4NiRh5", "space_group": "P4/mmm", "property": "magnetocrystalline anisotropy and orbital moments", "method": {"name": "r²SCAN with spin–orbit coupling, in the projected form, by second variation, summed by tetrahedra", "program": "dft", "known_error": "On 20 ferromagnetic metals in our tests, given their measured structures and orders, it had the measured easy direction for 16 and the anisotropy constant within a factor of two for 10, but another order can reverse its sign. r²SCAN has no unique form for spins that can tilt. On 60 random magnets with small cells, in the DFT code but with smearing, older PAW data and coarser k-meshes, the spin–orbit part in its multicollinear form, which we trust less, differed from the projected form's by a median of 21%, and had the other sign for 6. In the projected form, second variation came within 10% of self-consistent runs for 56 of the 58 of those that had both."}, "notes": ["The anisotropy is for 0 K, and includes the dipolar energy. We haven't tested the orbital moments against measurements.", "An element's sites are numbered as they come in the structure.", "The remaining notes are on the crystal's structure and ground state.", "r²SCAN can give a metal moments that are too large, or that the real one lacks, and can choose the wrong order."], "caution": "The crystal's structure or ground state is in some doubt; see the notes after the results.", "values": {"anisotropy_constant_MJ_per_m3": 0.44, "anisotropy_energy_meV_per_magnetic_atom": 0.13, "easy_axis": "c", "direction_is_clear_of_the_k_point_error": true, "spin_magnetisation_T": 0.19, "orbital_moments_μB": {"spins along c": {"Ni": 0.095, "Rh1": 0.0, "Rh2": 0.062, "Rh3": 0.003}, "spins along a": {"Ni": 0.084, "Rh1": 0.004, "Rh2": 0.046, "Rh3": 0.007}}}, "structure": {"cell": {"a": 3.062, "c": 15.259}, "sites": [["Mg", "2g", 0, 0, 0.1945], ["Mg", "2g", 0, 0, 0.398], ["Ni", "1a", 0, 0, 0], ["Rh", "1d", 0.5, 0.5, 0.5], ["Rh", "2h", 0.5, 0.5, 0.0891], ["Rh", "2h", 0.5, 0.5, 0.2954]], "relaxed_in": "r²SCAN", "starting_structure": "a calculated one from the Alexandria database"}, "ground_state": {"method": "r²SCAN", "program": "dft", "energy_above_hull_meV_per_atom": 32, "magnetic_order": "ferromagnetic", "kind_of_order_is_decided_in_this_method": false}, "notes_on_the_results": {"notes": ["Spin–orbit coupling is added to the collinear state by second variation. In r²SCAN the spin moments within atomic spheres are Ni 1.18, Rh1 −0.05, Rh2 0.65 μB. The magnetic atoms are taken to be those of Ni and Rh2.", "The easy axis is c. Spins at right angles to it, along a, cost 0.132 meV per magnetic atom more, so K = 0.44 MJ/m³, to within about 0.02 from the k-points and how they are summed.", "In meV per magnetic atom, the energy along a less that along c is made of +0.146 from spin–orbit coupling in second variation with smearing, −0.004 from removing the smearing and −0.010 from the dipolar fields between the atoms (without a sample's shape). Half the change in each element's spin–orbit energy is Mg −0.001, Ni +0.089, Rh +0.059. That splits what two elements cause together equally between them, and would add up to the first part if second order were exact.", "Orbital moments are means over a site's atoms, projected on orthogonalised (Löwdin) atomic orbitals, in second variation, and positive where parallel to the atom's spin.", "The anisotropy field 2|K|/M would be 6.0 T and the hardness 4.03, but no field, magnetic hardness or energy product is given as a value where μ₀M is under 0.2 T.", "The dipolar part is summed over the spin density of the run without spin–orbit coupling. It leaves out each atom's field on itself, taking an atom to be all the points that lie nearest to it.", "In its projected form, r²SCAN sees the spin density only along the direction that is being tested, so a tilt of the spins away from that direction has no exchange field.", "The finest k-mesh has 2,304 points. The directions' energies are summed on it by tetrahedra, which have no smearing but converge more slowly with the k-mesh. The density, the spin and orbital moments and the elements' shares have a Gaussian smearing of 0.1 eV. The PAW data and the cutoff, of 528 eV, are the defaults of the DFT code.", "The remaining notes are on the crystal's structure and ground state.", "The magnetic order is undecided, since the lowest states are too close to rank with confidence."]}, "run_times": {"this_property": ["r²SCAN single point (10 atoms, 288 k-points, spin-polarised): 51 s on 4 vCPUs (Intel Xeon).", "NumPy and SciPy, dipolar sum over the spin density: 10 s on 4 vCPUs (Intel Xeon).", "r²SCAN single point with force-theorem magnetic anisotropy, continued from the converged state (10 atoms, 288 k-points, 2,304-point k-mesh for the non-self-consistent bands, spin-polarised): 6.9 min on 4 vCPUs (Intel Xeon).", "Together these used 32 vCPU-minutes."]}}